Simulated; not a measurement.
{"formula": "AlPO4", "space_group": "C2/c", "property": "relaxed structure and formation energy", "method": {"name": "r²SCAN", "program": "dft", "known_error": "On oxides and halides in our tests, it missed measured formation enthalpies by 0.07 eV per atom and volumes by 1% on average. Its competing phases and elements may have used any of our builds. Put on one zero, their energies agreed within 0.13 meV per atom in nine of ten, but about one magnetic run in fifty ended in another state."}, "notes": ["A learned potential took the relaxation's first steps, and DFT finished it. No distortion of lower symmetry was looked for, except any that an order of spins or orbitals brings, so the crystal may be unstable against one.", "The hull is built from a list of measured and predicted phases of these elements, in the same method. Most of those were relaxed by a learned potential and then loosely by DFT, which in a few left the potential's cell as it was.", "A label such as Al1 counts that element's sites, in the structure's order.", "The formation energy is relative to fcc Al, black P (measured enthalpies usually start from red P or else from white P, which lies higher) and O₂ molecules.", "A real form can lie above another if it is made at high pressure or temperature. DFT can also misrank two forms, as r²SCAN puts rutile above anatase, and hcp Co above bcc.", "The gap in r²SCAN is typically 20 to 30% too narrow, by our tests."], "structure": {"cell": {"a": 13.803, "b": 12.787, "c": 18.654, "beta": 90.06}, "sites": [["Al", "8f", 0.1115, 0.0385, 0.3342], ["Al", "8f", 0.1163, 0.227, 0.0613], ["Al", "8f", 0.229, 0.0953, 0.5507], ["P", "8f", 0.1121, 0.2303, 0.438], ["P", "8f", 0.1163, 0.034, 0.1657], ["P", "8f", 0.2293, 0.097, 0.9456], ["O", "8f", 0.0054, 0.258, 0.4456], ["O", "8f", 0.0098, 0.0034, 0.1567], ["O", "8f", 0.1281, 0.162, 0.3717], ["O", "8f", 0.1347, 0.1411, 0.1321], ["O", "8f", 0.1433, 0.0399, 0.2447], ["O", "8f", 0.1447, 0.1721, 0.5055], ["O", "8f", 0.1551, 0.1679, 0.9823], ["O", "8f", 0.1693, 0.3312, 0.4291], ["O", "8f", 0.1788, 0.049, 0.6298], ["O", "8f", 0.1836, 0.0514, 0.8782], ["O", "8f", 0.1817, 0.3405, 0.0762], ["O", "8f", 0.239, 0.4903, 0.0035]], "relaxed_in": "r²SCAN", "before_relaxation": {"source": "a measured one from the Crystallography Open Database", "space_group": "C2/c", "cell": {"a": 13.711, "b": 12.731, "c": 18.571, "beta": 90.01}, "sites": [["Al", "8f", 0.11, 0.0413, 0.334], ["Al", "8f", 0.1187, 0.2266, 0.0612], ["Al", "8f", 0.2295, 0.0969, 0.5492], ["P", "8f", 0.1098, 0.2313, 0.4376], ["P", "8f", 0.1163, 0.0302, 0.1639], ["P", "8f", 0.2275, 0.0956, 0.9462], ["O", "8f", 0.0037, 0.2588, 0.4457], ["O", "8f", 0.0102, 0.0027, 0.1563], ["O", "8f", 0.1278, 0.1627, 0.3723], ["O", "8f", 0.136, 0.1374, 0.1323], ["O", "8f", 0.1421, 0.0345, 0.2433], ["O", "8f", 0.1428, 0.167, 0.5021], ["O", "8f", 0.1529, 0.1675, 0.9796], ["O", "8f", 0.168, 0.3305, 0.4302], ["O", "8f", 0.1772, 0.0532, 0.6291], ["O", "8f", 0.1831, 0.0455, 0.8799], ["O", "8f", 0.1847, 0.3399, 0.0749], ["O", "8f", 0.2379, 0.4872, 0.0015]]}}, "values": {"formation_energy_eV_per_atom": -2.838, "energy_above_hull_meV_per_atom": 23, "cohesive_energy_eV_per_atom": 5.89, "band_gap_eV": 6.53, "gap_is_direct": true, "least_direct_gap_eV": 6.53, "density_g_per_cm3": 1.48, "volume_Å3_per_atom": 22.86, "magnetic_order": "none", "dimensions_of_bonding": 3, "is_polar": false, "nearest_neighbours_Å": {"P–O": 1.52, "Al–O": 1.73}, "neighbours": {"Al1, Al2 and Al3": "4 O at 1.73 to 1.74 Å [AlO₄ tetrahedron]", "P1, P2 and P3": "4 O at 1.52 to 1.53 Å", "O1, O2, O3, O4, O5, O6, O7, O8, O9, O10, O11 and O12": "1 P at 1.52 to 1.53 Å and 1 Al at 1.73 to 1.74 Å (P–O–Al 145 to 152°)"}, "lowest_mixture_of_other_formulas": [{"formula": "AlP3O9", "space_group": "P2_1/c", "share_of_atoms": 0.542, "formation_energy_eV_per_atom": -2.554, "structure_is_from": "the Materials Project"}, {"formula": "Al3O3(PO4)", "space_group": "R3m", "share_of_atoms": 0.458, "formation_energy_eV_per_atom": -3.046, "structure_is_by_analogy": true}], "energy_above_that_mixture_meV_per_atom": -58}, "measured": ["Measured at an unlisted temperature: a = 13.711 Å, b = 12.731 Å, c = 18.571 Å and β = 90.01° (Simmen et al., Zeolites, 1991; COD 1508228). The relaxed volume is 1.6% larger. In the measured cell, the relaxed fractional coordinates put every atom within 0.10 Å of its measured place.", "Measured on AlPO4 (berlinite, P3121): density 2.618 g/cm³ (calculated from X-ray cell).", "Measured on AlPO4 (phase not stated): density 2.57 g/cm³ (single crystal).", "Measured on AlPO4 (berlinite, P3121): density 2.64 g/cm³.", "Measured on AlPO4 (phase not stated): formation enthalpy -2.9949 eV/atom (single crystal, 298 K).", "Measured on AlPO4 (phase not stated): formation enthalpy -1733.8 kJ/mol (single crystal, 298 K).", "Measured on AlPO4 (phase not stated): formation enthalpy -1733.8 kJ/mol, or -2.9949 eV/atom (single crystal, 298 K).", "Measured on AlPO4 (phase not stated): optical gap 8.1 eV.", "Measured: volume 22.45 Å³/atom (diffraction).", "Measured: volume 22.51 Å³/atom (diffraction)."], "notes_on_the_results": {"notes": ["Through its 4 O, each Al shares corners with 4 P. Through its 4 O, each P shares corners with 4 Al.", "The crystal lies 23 meV per atom above another structure of this formula, a measured one (COD 9010367) in space group P3_121. That structure has a formation energy of −2.860 eV per atom and 12.9 Å³ per atom, and is listed with 18 atoms in its primitive cell. On its own mesh of k-points, that structure's gap is 6.5 eV in r²SCAN.", "No moments survive from a start with parallel spins.", "The band gap is direct, at Γ. The valence bands are as high at the zone-boundary point k = (1, 0, 0), to within 0.01 eV. Here k is in the reciprocal axes of the conventional cell."]}, "run_times": {"relaxation_and_ground_state": ["The learned potential PET-MAD, first guess at the structure, which DFT may not use (72 atoms): 19 s on 4 vCPUs (Intel Xeon).", "r²SCAN single point, 2 runs (72 atoms): 26 s (9 k-points, spin-polarised) and 31 s (30 k-points) on 16 vCPUs (Intel Xeon).", "r²SCAN relaxation (72 atoms, 9 k-points, 6 steps): 31 s on 16 vCPUs (Intel Xeon).", "r²SCAN single point with band energies, 2 runs (72 atoms, 9 k-points): 38 s (bands at 15 k-points) and 94 s (bands at 46 k-points) on 16 vCPUs (Intel Xeon).", "Together these used 60 vCPU-minutes."]}}